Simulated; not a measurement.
{"formula": "Ag3SnCl8", "space_group": "C222", "property": "orbital make-up of the electronic states", "method": {"name": "r²SCAN+rVV10, with Löwdin's projections of the states", "program": "our DFT code", "known_error": "In our tests on 61 crystals, our DFT code and VASP agreed within 0.05 eV on a centre and 1 point on a share nine times in ten, but another choice of orbitals often changes a share by 10 to 60% of itself, and typically moves a centre by 0.1 eV, or by 0.3 for an early metal's d and 0.7 for a metal's p."}, "notes": ["Our DFT code projects the states on free atoms' orbitals, made orthogonal by Löwdin's method, and our own script averages over energy, so counts and shares are approximate.", "A shell's centre is the mean energy of the middle 80% of its filled states, over all its element's atoms, and its marks are the means around their 10% and 90% points. Its count includes its share of the bonds, so a formally empty shell has one too.", "Energies are from the Fermi level, and states are counted down to −12 eV, or −17 for Sn 5s, Sn 5p and Cl 3p. A shell may have gaps between its marks, so its centre is a mean and needn't be a level. Weight in a distant band can pull a mark far out, and the centre too.", "Densities of states are of both spins, and are converged to about 5%, except beside narrow peaks and in dips. Those at the Fermi level are averaged over about 0.1 eV, so beside a steep edge they take in its tail.", "The rest of the states lies in shells that aren't named, such as most elements' outer s, or in no orbital, as between the atoms. Most metals' empty p shells aren't projected on, so their neighbours' counts and shares take in part of that weight.", "These states are calculated without spin–orbit coupling, which would split Sn 5p.", "The remaining notes are on the crystal's structure and ground state.", "Without a U, r²SCAN+rVV10 can turn an insulating oxide or halide with moments into a metal.", "r²SCAN+rVV10 can give a metal moments that are too large, or that the real one lacks, and can choose the wrong order."], "structure": {"cell": {"a": 7.055, "b": 11.012, "c": 7.614}, "sites": [["Ag", "2a", 0, 0, 0], ["Ag", "4k", 0.25, 0.25, 0.7632], ["Sn", "2d", 0, 0, 0.5], ["Cl", "4g", 0, 0.2352, 0], ["Cl", "4h", 0, 0.2259, 0.5], ["Cl", "8l", 0.25, -0.0026, 0.7218]], "relaxed_in": "r²SCAN+rVV10", "starting_structure": "a calculated one from the Alexandria database"}, "values": {"filled_shells": {"Ag 4d": {"electrons_per_atom": 9.8, "centre_eV": -2.52, "lower_mark_eV": -4.1, "upper_mark_eV": -0.8}, "Sn 5s": {"electrons_per_atom": 1.1, "centre_eV": -9.15, "lower_mark_eV": -16.2, "upper_mark_eV": -7.4}, "Sn 5p": {"electrons_per_atom": 1.8, "centre_eV": null, "lower_mark_eV": null, "upper_mark_eV": -4.0}, "Cl 3p": {"electrons_per_atom": 5.4, "centre_eV": -2.95, "lower_mark_eV": -4.9, "upper_mark_eV": -0.9}}, "states_at_the_fermi_level_per_eV_per_atom": 0.43, "mean_states_per_eV_per_atom_in_ranges_from_the_fermi_level": {"−1.5 to 0 eV": 0.76, "−0.3 to 0 eV": 0.64, "0 to 0.3 eV": 0.18, "0 to 1.5 eV": 0.055}, "shares_at_the_fermi_level_percent": {"Cl 3p": 53, "Ag 4d": 44, "the rest": 2}, "states_at_the_fermi_level_per_eV_per_atom_of_its_element": {"Ag 4d": 0.76, "Sn 5s": 0.001, "Sn 5p": 0.005, "Cl 3p": 0.34}}, "ground_state": {"method": "r²SCAN+rVV10", "program": "our DFT code", "energy_above_hull_meV_per_atom": 13, "magnetic_order": "ferromagnetic"}, "notes_on_the_results": {"notes": ["Part of Sn 5p lies far down, among the s bands, which pull its lower mark down to −15.5 eV, and can pull its centre too, which comes out at −8.44 eV, so neither is given as a value.", "Within 1.5 eV of the Fermi level the density of states, per eV and atom and averaged over about 0.1 eV, is highest (1.25) at −1.20 eV. Within 1.5 eV of the Fermi level it is lowest (0.000) at +1.20 eV.", "The remaining notes are on the crystal's structure and ground state.", "The ground state's Fermi level lies about 0.6 eV below a gap of about 1.2 eV, with 1 hole between them for every 12 atoms."]}, "run_times": {"this_property": ["Our DFT code, r²SCAN+rVV10 single point with density of states, 2 runs (12 atoms, 1,089-point k-mesh for the density of states, spin-polarised): 2.7 min (567 k-points) and 4.8 min (180 k-points) on 16 vCPUs."]}}